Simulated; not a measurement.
{"formula": "Sr2IrPd3Sb4", "space_group": "P-4m2", "property": "orbital make-up of the electronic states", "method": {"name": "r²SCAN, with Löwdin's projections of the states", "program": "our DFT code", "known_error": "In our tests on 61 crystals, our DFT code and VASP agreed within 0.05 eV on a centre and 1 point on a share nine times in ten, but another choice of orbitals often changes a share by 10 to 60% of itself, and typically moves a centre by 0.1 eV, or by 0.3 for an early metal's d and 0.7 for a metal's p."}, "notes": ["Our DFT code projects the states on free atoms' orbitals, made orthogonal by Löwdin's method, and our own script averages over energy, so counts and shares are approximate.", "A shell's centre is the mean energy of the middle 80% of its filled states, over all its element's atoms, and its marks are the means around their 10% and 90% points. Its count includes its share of the bonds, so a formally empty shell has one too.", "Energies are from the Fermi level, and states are counted down to −12 eV, or −17 for Sb 5s and Sb 5p. A shell may have gaps between its marks, so its centre is a mean and needn't be a level. Weight in a distant band can pull a mark far out, and the centre too.", "Densities of states are of both spins, and are converged to about 5%, except beside narrow peaks and in dips. Those at the Fermi level are averaged over about 0.1 eV, so beside a steep edge they take in its tail.", "The rest of the states lies in shells that aren't named, such as most elements' outer s, or in no orbital, as between the atoms. Most metals' empty p shells aren't projected on, so their neighbours' counts and shares take in part of that weight.", "The empty d shell of Sr is projected on for the shares, and not for the counts.", "The d shell of Sr is wide enough to take in part of the neighbours' states, so its weight at the Fermi level can be too high.", "These states are calculated without spin–orbit coupling, which would split Ir 5d and Sb 5p."], "structure": {"cell": {"a": 4.654, "c": 10.717}, "sites": [["Sr", "2g", 0, 0.5, 0.2434], ["Ir", "1a", 0, 0, 0], ["Pd", "1b", 0.5, 0.5, 0], ["Pd", "2g", 0, 0.5, 0.6316], ["Sb", "1c", 0.5, 0.5, 0.5], ["Sb", "1d", 0, 0, 0.5], ["Sb", "2g", 0, 0.5, 0.8784]], "relaxed_in": "r²SCAN", "starting_structure": "a calculated one from the Alexandria database"}, "values": {"filled_shells": {"Ir 5d": {"electrons_per_atom": 8.3, "centre_eV": -2.51, "lower_mark_eV": -4.6, "upper_mark_eV": -0.7}, "Pd 4d": {"electrons_per_atom": 9.4, "centre_eV": -3.44, "lower_mark_eV": -4.9, "upper_mark_eV": -1.8}, "Sb 5s": {"electrons_per_atom": 1.7, "centre_eV": -9.86, "lower_mark_eV": -11.3, "upper_mark_eV": -3.7}, "Sb 5p": {"electrons_per_atom": 3.6, "centre_eV": -3.6, "lower_mark_eV": -5.7, "upper_mark_eV": -0.7}}, "states_at_the_fermi_level_per_eV_per_atom": 0.53, "mean_states_per_eV_per_atom_in_ranges_from_the_fermi_level": {"−1.5 to 0 eV": 0.53, "−0.3 to 0 eV": 0.52, "0 to 0.3 eV": 0.48, "0 to 1.5 eV": 0.39}, "shares_at_the_fermi_level_percent": {"Sb 5p": 35, "Ir 5d": 22, "Pd 4d": 16, "Sr 4d": 15, "Sb 5s": 4, "the rest": 8}, "states_at_the_fermi_level_per_eV_per_atom_of_its_element": {"Sr 4d": 0.4, "Ir 5d": 1.17, "Pd 4d": 0.28, "Sb 5s": 0.058, "Sb 5p": 0.46}}, "ground_state": {"method": "r²SCAN", "program": "our DFT code", "energy_above_hull_meV_per_atom": 46, "magnetic_order": "none"}, "notes_on_the_results": {"notes": ["Within 1.5 eV of the Fermi level the density of states, per eV and atom and averaged over about 0.1 eV, is highest (0.58) at −0.10 eV. Within 1.5 eV of the Fermi level it is lowest (0.28) at the upper end of that range."]}, "run_times": {"this_property": ["Our DFT code, r²SCAN single point with density of states, 2 runs (10 atoms, 256 k-points, 1,176-point k-mesh for the density of states): 42 to 44 s each on 16 vCPUs (AMD EPYC).", "Of these, the runs added for the analysis of the shells (methods run: r²SCAN) used 11 vCPU-minutes.", "Of these, the runs added for the analysis of the Fermi level (methods run: r²SCAN) used 12 vCPU-minutes.", "A calculation may also rest on runs that weren't added for it."]}}